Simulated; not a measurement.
{"formula": "PtAs2", "space_group": "Pa-3", "property": "the band gap in LAK, TASK, mTASK or HLE17, semilocal stand-ins for a hybrid", "method": {"name": "a meta-GGA made for gaps, starting from the crystal as relaxed in r²SCAN", "program": "VASP 6.6.1", "settings": {"functional": "LAK"}, "run_in": "LAK", "in_general": "Each meta-GGA is self-consistent on the ground state's structure and magnetic order, without spin–orbit coupling. In our tests against measured gaps, mean errors for s–p semiconductors and wide-gap insulators were: TASK +0.1 and −0.5 eV, mTASK +0.4 and +0.5, LAK −0.2 and −2.4, HLE17 −0.3 and −1.7, and r²SCAN −0.6 and −2.5. All were low for oxides with empty d shells, and TASK averaged −0.7 in oxides and fluorides. VASP gives the levels, and our own scripts find the band edges. Any check in GPAW calls Libxc through a wrapper of our own for LAK and HLE17, and makes some of its PAW files afresh."}, "values": {"band_gap_in_LAK_in_eV": 0.48, "excess_of_the_least_direct_gap_over_the_band_gap_in_LAK_in_eV": 0.73}, "structure": {"cell": {"a": 6.009}, "sites": [["Pt", "4a", 0, 0, 0], ["As", "8c", 0.384, 0.384, 0.384]], "relaxed_in": "r²SCAN", "starting_structure": "a measured one from the Crystallography Open Database"}, "notes_on_the_results": {"notes": ["Band gap in LAK, by VASP, on the structure that r²SCAN gave: 0.48 eV, indirect, from a point near k = (0.37, 0.37, 0) to R. The least direct gap is 1.20 eV, at R. Here k is in the reciprocal axes of the conventional cell.", "Band gap in r²SCAN itself, by our DFT code in the ground state: 0.36 eV, indirect, from a point near k = (0.37, 0.37, 0) to R."]}, "run_times": {"this_calculation": ["VASP, LAK ground state and band-edge search (12 atoms, 5×5×5 k-mesh): 4.9 min on 16 vCPUs (Intel Xeon)."]}}